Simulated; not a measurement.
{"formula": "Ca2TaIr4Ge3", "space_group": "P-4m2", "property": "orbital make-up of the electronic states", "method": {"name": "r²SCAN, with Löwdin's projections of the states", "program": "our DFT code", "known_error": "In our tests on 61 crystals, our DFT code and VASP agreed within 0.05 eV on a centre and 1 point on a share nine times in ten, but another choice of orbitals often changes a share by 10 to 60% of itself, and typically moves a centre by 0.1 eV, or by 0.3 for an early metal's d and 0.7 for a metal's p."}, "notes": ["Our DFT code projects the states on free atoms' orbitals, made orthogonal by Löwdin's method, and our own script averages over energy, so counts and shares are approximate.", "A shell's centre is the mean energy of the middle 80% of its filled states, over all its element's atoms, and its marks are the means around their 10% and 90% points. Its count includes its share of the bonds, so a formally empty shell has one too.", "Energies are from the Fermi level, and states are counted down to −12 eV, or −17 for Ta 5d, Ge 4s and Ge 4p. A shell may have gaps between its marks, so its centre is a mean and needn't be a level. Weight in a distant band can pull a mark far out, and the centre too.", "Densities of states are of both spins, and are converged to about 5%, except beside narrow peaks and in dips. Those at the Fermi level are averaged over about 0.1 eV, so beside a steep edge they take in its tail.", "The rest of the states lies in shells that aren't named, such as most elements' outer s, or in no orbital, as between the atoms. Most metals' empty p shells aren't projected on, so their neighbours' counts and shares take in part of that weight.", "The empty d shell of Ca is projected on for the shares, and not for the counts.", "The d shell of Ca is wide enough to take in part of the neighbours' states, so its weight at the Fermi level can be too high.", "These states are calculated without spin–orbit coupling, which would split Ir 5d and Ta 5d."], "values": {"filled_shells": {"Ta 5d": {"electrons_per_atom": 3.9, "centre_eV": -3.31, "lower_mark_eV": -5.9, "upper_mark_eV": -0.6}, "Ir 5d": {"electrons_per_atom": 8.2, "centre_eV": -3.25, "lower_mark_eV": -5.3, "upper_mark_eV": -1.4}, "Ge 4s": {"electrons_per_atom": 1.4, "centre_eV": -9.74, "lower_mark_eV": -10.9, "upper_mark_eV": -4.2}, "Ge 4p": {"electrons_per_atom": 3.1, "centre_eV": -4.15, "lower_mark_eV": -6.2, "upper_mark_eV": -1.0}}, "states_at_the_fermi_level_per_eV_per_atom": 0.58, "mean_states_per_eV_per_atom_in_ranges_from_the_fermi_level": {"−1.5 to 0 eV": 0.46, "−0.3 to 0 eV": 0.42, "0 to 0.3 eV": 0.62, "0 to 1.5 eV": 0.44}, "shares_at_the_fermi_level_percent": {"Ir 5d": 35, "Ge 4p": 20, "Ta 5d": 18, "Ca 3d": 15, "Ge 4s": 2, "the rest": 9}, "states_at_the_fermi_level_per_eV_per_atom_of_its_element": {"Ca 3d": 0.42, "Ta 5d": 1.06, "Ir 5d": 0.51, "Ge 4s": 0.045, "Ge 4p": 0.39}}, "structure": {"cell": {"a": 4.143, "c": 10.705}, "sites": [["Ca", "2g", 0, 0.5, 0.2645], ["Ta", "1a", 0, 0, 0], ["Ir", "1c", 0.5, 0.5, 0.5], ["Ir", "1d", 0, 0, 0.5], ["Ir", "2g", 0, 0.5, 0.8614], ["Ge", "1b", 0.5, 0.5, 0], ["Ge", "2g", 0, 0.5, 0.6265]], "relaxed_in": "r²SCAN", "starting_structure": "a calculated one from the Alexandria database"}, "ground_state": {"method": "r²SCAN", "program": "our DFT code", "energy_above_hull_meV_per_atom": 41, "magnetic_order": "none"}, "notes_on_the_results": {"notes": ["Within 1.5 eV of the Fermi level the density of states, per eV and atom and averaged over about 0.1 eV, is highest (0.79) at the lower end of that range. Within 1.5 eV of the Fermi level it is lowest (0.17) at +1.15 eV."]}, "run_times": {"this_property": ["Our DFT code, r²SCAN single point with density of states, 2 runs (10 atoms, 324 k-points, 1,536-point k-mesh for the density of states): 34 to 40 s each on 16 vCPUs (AMD EPYC).", "Of these, the runs added for the analysis of the shells (methods run: r²SCAN) used 11 vCPU-minutes.", "Of these, the runs added for the analysis of the Fermi level (methods run: r²SCAN) used 9.1 vCPU-minutes.", "A calculation may also rest on runs that weren't added for it."]}}